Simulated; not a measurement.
{"formula": "TiVW", "space_group": "P4/nmm", "property": "optical response and colour of a metal", "method": {"name": "r²SCAN", "program": "dft", "known_error": "In our tests on 21 metals, its reflectance near 633 nm missed the measured one by 4 percentage points in the median, but by 19 to 28 in copper, TiN and AuAl₂, and in an earlier test by 38 in VN."}, "notes": ["The spectrum is that of independent particles, without local fields or spin–orbit coupling. The free electrons' damping isn't calculated, but taken as 0.1 eV. The transitions between bands are smeared by 0.1 eV, and their lifetimes, which would smooth peaks and dips, are left out.", "A reflectance is a flat surface's at normal incidence, and the colour is that of its mirror reflection in daylight. They and ε are means over polarisations. The film is free-standing and has that mean ε, and the sunlight is AM1.5G. The sphere is far smaller than the wavelength, and a value for a range is a mean over photon energy.", "These are the figures of the magnetic order that is given, and can change much with that order. The plasma energy and colour can be far off if the moments are false.", "The lowest plasmon is taken as the first energy at which ε₁ rises through zero with an ε₂ under 2, or under 5 if that zero is sharp. The strongest peak of energy loss can lie far higher. Over 8 eV ε₁ often grazes zero, so the plasmon can be many eV wide, and another zero could have counted. Its energy hasn't been tested against measurement.", "The remaining notes are on the crystal's structure and ground state.", "r²SCAN can give a metal moments that are too large, or that the real one lacks, and can choose the wrong order."], "structure": {"origin_choice": 2, "cell": {"a": 3.113, "c": 9.509}, "sites": [["Ti", "2c", 0.25, 0.25, 0.1007], ["V", "2c", 0.25, 0.25, 0.4194], ["W", "2c", 0.25, 0.25, 0.732]], "relaxed_in": "r²SCAN", "starting_structure": "a calculated one from the Alexandria database"}, "values": {"unscreened_plasma_energy_of_free_electrons_eV": 4.92, "least_unscreened_plasma_energy_over_polarisations_eV": 2.26, "polarisation_of_plasmon_and_onset": "across c", "lowest_plasmon_eV": 15.3, "interband_onset_eV": null, "reflectance_percent": {"450 nm": 51, "550 nm": 55, "633 nm": 58, "650 nm": 58}, "permittivity_at_633_nm": {"ε1": -2.2, "ε2": 23}, "interband_ε2": {"0.5 eV": 73, "0.75 eV": 53, "1 eV": 39, "1.25 eV": 39, "1.5 eV": 31, "2 eV": 22, "3 eV": 18, "5 eV": 16}, "plasmonic_quality_−ε1/ε2_at_633_nm": 0.1, "colour_CIELAB": {"L*": 79, "a*": 0, "b*": 4, "C*": 4}, "sunlight_absorbed_by_an_opaque_piece_percent": 37, "daylight_through_a_10_nm_film_percent": 21, "width_of_hyperbolic_range_eV": 0.0, "absorption_of_a_small_sphere_in_water_um2_per_um3": {"400 to 700 nm": 13, "700 to 1350 nm": 4.3}, "mean_interband_ε2_from_800_to_2500_nm": 45}, "ground_state": {"method": "r²SCAN", "program": "dft", "energy_above_hull_meV_per_atom": 77, "magnetic_order": "antiferromagnetic"}, "notes_on_the_results": {"notes": ["The free electrons' plasma energy is 4.92 eV (5.8 across c and 2.3 along c). The plasmon is given for light polarised across c, where the crystal conducts best. That polarisation's ε₁ first rises through zero at 2.08 eV, but with an ε₂ of 22 that is too damped to count as a plasmon. The lowest zero that is sharp, or has little loss, is the plasmon at 15.30 eV.", "Up to 8 eV, the mean ε₂ of the transitions between bands has a local peak of 22 at 4.4 eV. For light polarised across c, the ε₂ of the transitions between bands is already over 1 at 0.3 eV, the lowest energy that is looked at, so no onset is given. A clear window, in which it stays under 1 just above the plasmon, is looked for only where the plasmon lies under 5 eV.", "At 633 nm, depending on the polarisation, it reflects 56% across c and 60% along c, a contrast of 4 points.", "The absorption of a small sphere of it in water has no strong, clear peak between 0.5 and 5 eV, but rises to 27 μm² per μm³ by 5 eV. The sphere's plasmon needs ε₁ near −3.5 and a small ε₂.", "From 2.92 eV to 3.29 eV, ε₁ is negative for one polarisation and positive for another, and that is the widest of several such stretches. But to count as hyperbolic it has to be larger in size than ε₂ in both, and no such range is 0.05 eV wide. Within that stretch it comes nearest at 3.04 eV, where ε is −0.85 + 19i across c and 4.4 + 16i along c."]}, "run_times": {"this_property": ["r²SCAN single point with independent-particle optics (12 atoms, 484 k-points, 242-point k-mesh for the optics, 198 bands, k·p interpolation between the k-points, spin-polarised): 2.5 min on 16 vCPUs (Intel Xeon)."]}}